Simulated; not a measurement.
{"formula": "LaY7O12", "space_group": "I2_12_12_1", "property": "surface energy and band edges", "of": {"face": "(1 1 1)", "terminations": ["2 O, with 4 O at 0.20 Å, 2 O at 0.39 Å and 4 O at 0.52 Å beneath it as cut", "3 O, with 3 O at 0.28 Å and 3 O at 0.39 Å beneath it as cut"]}, "method": {"name": "r²SCAN on a slab, with HSE06 for the band edges that are marked so", "program": "dft", "known_error": "In our tests on ten faces, ionisation energies were on average 0.4 eV off in HSE06 and 0.8 in r²SCAN, and up to 1.1 and 1.7 too low (MgO), and seven faces' affinities 0.3 and 0.4 eV off on average, and up to 0.9 and 1.2; the surface energy is untested."}, "notes": ["The band edges are the crystal's own, and leave out the face's states in the gap, which either side may hold.", "The cut breaks 10.6 Y–O (2.23 to 2.37 Å) and 1.5 La–O (2.35 to 2.43 Å) bonds per nm², for the two new faces together.", "The slab's two sides differ, so its energy and stress are their means, and any pair of numbers is in the order of the terminations.", "The slab is bare and stoichiometric. A learned potential (PET-OMat) chose its cut and starting positions, from which r²SCAN relaxed it, with its middle held. A reconstruction may have been missed.", "The remaining notes are on the crystal's structure and ground state.", "The gap in r²SCAN is typically 20 to 30% too narrow, by our tests."], "structure": {"cell": {"a": 10.697, "b": 10.707, "c": 10.721}, "sites": [["La", "4c", 0, 0.25, 0.2214], ["Y", "4a", 0.2852, 0, 0.25], ["Y", "4a", 0.7786, 0, 0.25], ["Y", "4b", 0.25, 0.214, 0], ["Y", "4b", 0.25, 0.7178, 0], ["Y", "4c", 0, 0.25, 0.7172], ["Y", "8d", 0.0025, 0.4989, 0.9955], ["O", "8d", 0.0977, 0.141, 0.869], ["O", "8d", 0.104, 0.3658, 0.3765], ["O", "8d", 0.1289, 0.4001, 0.6432], ["O", "8d", 0.1335, 0.0897, 0.134], ["O", "8d", 0.1394, 0.1305, 0.5988], ["O", "8d", 0.146, 0.3711, 0.0971]], "relaxed_in": "r²SCAN", "starting_structure": "a guess, made by putting other elements into another crystal's structure, and relaxing or resizing it with learned potentials", "slab": {"atoms": 240, "thickness_A": 18.5, "surface_cell": {"a": 15.13, "b": 15.14, "gamma": 60.1}}}, "values": {"mean_surface_energy_J_per_m2": 1.0, "ionisation_energy_eV": [5.89, 5.81], "electron_affinity_eV": [1.58, 1.5], "ionisation_energy_hse06_eV": [6.59, 6.5], "electron_affinity_hse06_eV": [1.27, 1.18], "filled_surface_states_above_valence_top_eV": 0.49, "empty_surface_states_below_conduction_bottom_eV": 0.45, "mean_tensile_surface_stress_averaged_over_directions_N_per_m": 0.8, "outer_atoms_move_out_from_slab_middle_A": [{"O": -0.11}, {"O": -0.11}]}, "ground_state": {"method": "r²SCAN", "program": "dft", "energy_above_hull_meV_per_atom": 13, "magnetic_order": "none"}, "run_times": {"this_property": ["The learned potential PET-OMat, first guess at the structure, which DFT may not use (40 atoms): 8 s on 4 vCPUs (Intel Xeon).", "The learned potential PET-OMat, screening and relaxations of candidate slabs, 4 runs: from 71 s (at most 128 atoms, 1 face) to 10 min (at most 128 atoms, 11 faces) on 16 vCPUs, summing to 18 min.", "r²SCAN single point, 18 runs: from 21 s (40 atoms, 36 k-points) to 5.1 min (240 atoms, 4 k-points, cell with vacuum) on 16 vCPUs (AMD EPYC), summing to 29 min.", "r²SCAN single point (40 atoms, 32 k-points): 55 s on 4 vCPUs (AMD EPYC).", "r²SCAN relaxation in a fixed cell, 8 runs (4 k-points, cell with vacuum): from 50 s (80 atoms, 5 steps) to 5.9 min (240 atoms, 5 steps) on 16 vCPUs (AMD EPYC), summing to 16 min.", "r²SCAN single point with band energies, 4 runs (bands at 14 k-points, cell with vacuum): from 3.5 min (120 atoms, 9 k-points) to 16 min (240 atoms, 4 k-points) on 16 vCPUs (AMD EPYC), summing to 27 min.", "r²SCAN single point with band energies, 2 runs (40 atoms, bands at 1 k-point): 23 s (2×2×2 k-mesh) and 34 s (16 k-points) on 4 vCPUs (AMD EPYC).", "HSE06 single point (40 atoms, 2×2×2 k-mesh): 24 s on 16 vCPUs (AMD EPYC).", "HSE06 single point (160 atoms, 1 k-point, cell with vacuum): 18 min on 16 vCPUs (AMD EPYC).", "HSE06 single point, 3 runs (80 atoms, 4 k-points, cell with vacuum): 37 to 46 min each on 32 vCPUs (AMD EPYC), summing to 2.1 h.", "Together these used 98 vCPU-hours.", "These runs were for 4 cuts of its faces together."]}}